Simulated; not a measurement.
{"formula": "ThCoGa4", "space_group": "Cmcm", "property": "relaxed structure and formation energy", "method": {"name": "r²SCAN", "program": "our DFT code", "known_error": "On alloys and other crystals with few anions or none in our tests, it missed measured formation enthalpies by 0.05 eV per atom and volumes by 1.5% on average. Its competing phases and elements may have used one too. Put on one zero, their energies agreed within 0.13 meV per atom in nine of ten, but about one magnetic run in fifty ended in another state."}, "notes": ["A learned potential took the relaxation's first steps, and DFT finished it. No distortion of lower symmetry was looked for, except any that an order of spins or orbitals brings, so the crystal may be unstable against one.", "The values with spin–orbit coupling rest on a further run, with no atom moved. All the others leave it out. In our tests on ThN and ThTe, the coupling raised the formation energy by 0.01 eV per atom in our DFT code, but by 0.06 and 0.03 in VASP.", "The hull is built from a list of measured and predicted phases of these elements, in the same method. Most of those were relaxed by a learned potential and then loosely by DFT, which in a few left the potential's cell as it was.", "In our tests the cohesive energies of 22 transition metals missed by 0.4 eV per atom on average, and a compound carries its elements' errors in proportion.", "In our tests the cohesive energies of Th to Cm missed by up to 1 eV per atom.", "The states at the Fermi level are averaged over about 0.1 eV.", "A label such as Ga1 counts that element's sites, in the structure's order.", "The formation energy is relative to fcc Th, ferromagnetic fcc Co (lower in r²SCAN than its usual form) and α-Ga.", "Our list of phases has no other structure of this formula, so none was compared.", "r²SCAN puts the magnetic metals Cr, Fe and Co too low in energy beside many of their compounds, so one that has been made can seem unstable, most of all where that element is among its competing phases. In our tests, the formation energies of CoSb, Co₂P, Zr₂Co, HfCo₂, FeGe, FeSi and Cr₃Si lay about 0.1 to 0.2 eV per atom above measured ones, but those of Pt's alloys with Cr or Fe (CrPt₃, FePt, FePt₃ and Fe₃Pt) lay about as far below.", "Thorium has no stable isotope, so this crystal is radioactive."], "values": {"formation_energy_eV_per_atom": -0.464, "energy_above_hull_meV_per_atom": 9, "cohesive_energy_eV_per_atom": 4.13, "band_gap_eV": 0.0, "states_at_fermi_level_per_eV_per_atom": 0.4, "unenhanced_sommerfeld_coefficient_mJ_per_K2_per_mol_of_atoms": 0.95, "density_g_per_cm3": 8.94, "volume_Å3_per_atom": 17.64, "magnetic_order": "none", "formation_energy_with_spin_orbit_eV_per_atom": -0.464, "band_gap_with_spin_orbit_eV": 0.0, "states_at_fermi_level_with_spin_orbit_per_eV_per_atom": 0.4, "dimensions_of_bonding": 3, "is_polar": false, "nearest_neighbours_Å": {"Co–Ga": 2.31, "Ga–Ga": 2.54, "Th–Ga": 3.02}, "neighbours": {"Th": "13 Ga at 3.02 to 3.33 Å and 2 Co at 3.22 Å", "Co": "7 Ga (1 at 2.31, 2 at 2.39 and 4 at 2.49 Å) and 2 Th at 3.22 Å", "Ga1": "8 Ga (4 at 2.91, 2 at 3.00 and 2 at 3.28 Å) and 4 Th at 3.20 Å [cuboctahedron]", "Ga2": "1 Co at 2.31 Å, 8 Ga (4 at 2.91 and 4 at 3.00 Å) and 3 Th (1 at 3.02 and 2 at 3.33 Å) [distorted cuboctahedron]", "Ga3": "3 Co (1 at 2.39 and 2 at 2.49 Å), 6 Ga (1 at 2.54, 2 at 2.86 and 3 at 3.00 Å) and 3 Th (2 at 3.12 and 1 at 3.27 Å)"}, "shortest_distances_of_other_pairs_Å": {"Co–Co": 3.95}, "lowest_mixture_of_other_formulas": [{"formula": "CoGa2", "space_group": "P4/mmm", "share_of_atoms": 0.5, "formation_energy_eV_per_atom": -0.204, "structure_is_by_analogy": true}, {"formula": "ThGa2", "space_group": "I4_1/amd", "share_of_atoms": 0.5, "formation_energy_eV_per_atom": -0.741, "structure_is_from": "the Materials Project"}], "energy_above_that_mixture_meV_per_atom": 9}, "measured": ["Measured: band gap 0 eV (metallic, no gap)."], "structure": {"cell": {"a": 4.137, "b": 15.596, "c": 6.562}, "sites": [["Th", "4c", 0, 0.3846, 0.25], ["Co", "4c", 0, 0.7266, 0.25], ["Ga", "4a", 0, 0, 0], ["Ga", "4c", 0, 0.5782, 0.25], ["Ga", "8f", 0, 0.1911, 0.0564]], "relaxed_in": "r²SCAN", "before_relaxation": {"source": "a calculated one from the Materials Project", "space_group": "Cmcm", "cell": {"a": 4.137, "b": 15.606, "c": 6.558}, "sites": [["Th", "4c", 0, 0.3843, 0.25], ["Co", "4c", 0, 0.7265, 0.25], ["Ga", "4a", 0, 0, 0], ["Ga", "4c", 0, 0.5781, 0.25], ["Ga", "8f", 0, 0.1913, 0.0564]]}}, "notes_on_the_results": {"notes": ["The relaxed crystal is itself among the listed phases, one from the Materials Project, and the Materials Project or the COD lists a sample in its space group.", "No lower state came from starting with parallel or opposed spins."]}, "run_times": {"relaxation_and_ground_state": ["Our DFT code, r²SCAN single point, 8 runs (12 atoms): from 14 s (162 k-points, light settings) to 51 s (162 k-points, spin-polarised, light settings) on 4 vCPUs (AMD EPYC), summing to 3.4 min.", "Our DFT code, r²SCAN single point, 5 runs: from 14 s (12 atoms, 480 k-points) to 45 s (24 atoms, 96 k-points, spin-polarised, light settings) on 16 vCPUs (AMD EPYC), summing to 2.2 min.", "Our DFT code, r²SCAN relaxation (12 atoms, 200 k-points, 5 steps): 12 s on 16 vCPUs (AMD EPYC).", "Our DFT code, r²SCAN single point with band energies (12 atoms, 240 k-points, bands at 217 k-points): 15 s on 16 vCPUs (AMD EPYC).", "Our DFT code, r²SCAN single point with density of states (12 atoms, 135 k-points, 1,080-point k-mesh for the density of states): 11 s on 16 vCPUs (AMD EPYC).", "Our DFT code, r²SCAN+SOC single point with density of states (12 atoms, 135 k-points, 1,080-point k-mesh for the density of states): 57 s on 16 vCPUs (AMD EPYC).", "Together these used 74 vCPU-minutes."]}}